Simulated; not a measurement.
{"formula": "Si2(CN2)N2", "space_group": "Aea2", "property": "point defect", "of": {"defect": "interstitial Si"}, "method": {"name": "HSE06 supercell at one k-point, with the atoms relaxed from where r²SCAN left them after a search in PBEsol, and corrected for its size, with r²SCAN's changes of energy in a larger supercell of 168 atoms", "program": "VASP 6.6.1, with our DFT code for the band gap and the permittivities, and pydefect 0.10.1 for the correction", "known_error": "This sort of defect wasn't checked systematically, but donors' levels deeper than 0.1 eV were 0.3 eV from measured ones on average, and anion vacancies' 0.5 eV; those tests had no larger supercell and no relaxation in the hybrid."}, "notes": ["Charges from +4 to −2 were calculated, in a supercell of 84 atoms whose images lie 10.9 Å apart. There, at one mean-value k-point, away from Γ, VASP relaxed 48 defect structures with PBEsol, and then, with r²SCAN, the best at each charge that the defect held. A relaxation stops, often at its first step in the second functional, once it is predicted to gain under 4 meV more in the first or 8 meV in the second, and that gain is counted. One that runs out of steps may have up to 50 meV left. The size correction (after Kumagai and Oba) uses a static permittivity of 4.9 to 8.8 by axis.", "Each charge's spin was chosen in PBEsol, at a k-point that splits degenerate levels, so a higher one may be the true one. Only its likeliest places were calculated, so a lower one may have been missed. Only the nearest neighbours are listed, so longer bonds may be left out.", "The remaining notes are on the crystal's structure and ground state.", "The gap in r²SCAN is typically 20 to 30% too narrow, by our tests."], "caution": "Some of these results are doubtful; see the notes after them.", "values": {"host_band_gap_eV": 5.79, "stable_charges": [4, 2, 0, -1, -2], "transition_levels": [{"charges": "+4/+2", "above_valence_band_eV": 0.36, "below_conduction_band_eV": 5.43}, {"charges": "+2/0", "above_valence_band_eV": 2.36, "below_conduction_band_eV": 3.43}, {"charges": "0/-1", "above_valence_band_eV": 3.41, "below_conduction_band_eV": 2.38}, {"charges": "-1/-2", "above_valence_band_eV": 4.55, "below_conduction_band_eV": 1.25}]}, "structure": {"cell": {"a": 5.469, "b": 13.925, "c": 4.85}, "sites": [["Si", "8b", 0.0971, 0.2023, 0], ["C", "4a", 0, 0, 0.0489], ["N", "8b", 0.0286, 0.0856, 0.0551], ["N", "8b", 0.1257, 0.2281, 0.6543]], "relaxed_in": "r²SCAN", "starting_structure": "a calculated one from the Materials Project"}, "ground_state": {"method": "r²SCAN", "program": "our DFT code", "energy_above_hull_meV_per_atom": 85, "magnetic_order": "none"}, "notes_on_the_results": {"notes": ["VASP then relaxed the perfect cell and seven of the defect's structures in HSE06, on the same lattice. The perfect cell's atoms moved by up to 0.02 Å, which gained 0.03 eV, and the defect's structures were given the same moves beforehand. The valence-band top is the perfect cell's highest level, moved by r²SCAN's step from its k-point to the true top. The gap of 5.79 eV is HSE06's by our DFT code on r²SCAN's structure, plus the 0.02 eV by which relaxing widened it at the cell's k-point.", "With r²SCAN, VASP also relaxed the states that are stable or nearly so in a larger supercell, of 168 atoms whose images lie 13.9 Å apart, and corrected them likewise. That changed their energies by +0.06 eV at +4, −0.06 eV at +3, +0.04 eV at +2, +0.03 eV at +1, 0.00 eV at 0, +0.02 eV at −1 and −0.01 eV at −2. HSE06 wasn't run in that cell, and its energies at those charges are given the same changes.", "As the Fermi level rises through the gap, the defect's charge goes from +4 to +2, then 0, then −1, then −2. (+4/+2) lies 0.36 eV above the valence-band top and 5.43 eV below the conduction-band bottom. It takes more than one electron at once (negative U), and there the charge +3 lies 0.14 eV higher. (+2/0) lies 2.36 eV above the valence-band top and 3.43 eV below the conduction-band bottom. It takes more than one electron at once (negative U), and there the charge +1 lies 0.21 eV higher. (0/−1) lies 3.41 eV above the valence-band top and 2.38 eV below the conduction-band bottom. (−1/−2) lies 4.55 eV above the valence-band top and 1.25 eV below the conduction-band bottom.", "Counting from the valence-band top, the study from r²SCAN's energies, in HSE06's gap of 5.77 eV on r²SCAN's structure, has (+4/+2) at 0.34 eV; (+2/0) at 2.32 eV; (0/−1) at 3.24 eV; (−1/−2) at 4.59 eV.", "At a charge of +2, it has 3 N at 1.96 to 2.04 Å. At a charge of 0, it has 1 N at 1.82 Å and 1 C at 1.84 Å. At a charge of +4, it has 5 N at 1.80 to 1.95 Å, and 2 N atoms have moved 0.8 to 0.9 Å towards it. At a charge of −1, with one unpaired electron and 48% of the atoms' spin on one Si, it has 2 N at 1.80 Å and 1 C at 1.93 Å. At a charge of −2, it has 2 N at 1.85 to 1.88 Å and 1 C at 1.93 Å.", "The defect's own relaxation in HSE06 gained 0.03 eV at +4, 0.06 eV at +3, 0.02 eV at +2, 0.03 eV at +1, 0.03 eV at 0, 0.02 eV at −1 and 0.02 eV at −2.", "The following capture's numbers are only for information, and aren't settled, since one of its two states isn't counted as stable. At a charge of +2 the defect can capture an electron from the conduction-band bottom, which frees 3.22 eV. The atoms then move, by 3.2 amu^½ Å in mass-weighted distance, and give 1.50 eV to phonons, so the emission peaks at 1.71 eV. Of that relaxation, 0.24 eV is the correction for the cell's size, mostly for the ions' polarisation beyond it. The motion and its forces are only those within the cell. By the forces that set off that motion, the phonons' mean energy is 74 meV, and so the Huang–Rhys factor is 20. That makes the band 0.79 eV wide at half its height in the cold, and 0.83 eV at 300 K. The two states' parabolas cross 0.49 eV up, which is the classical barrier to capture without light. Any error in HSE06's gap passes into these energies. This capture is at the level (+2/+1), 2.58 eV above the valence-band top and 3.22 eV below the conduction-band bottom. That isn't among the levels above, since the state at a charge of +1 misses being stable by 0.21 eV where it comes nearest. In that state, with one unpaired electron and 76% of the atoms' spin on one N, one Si and one C, it has 2 N at 1.84 to 2.02 Å and 1 C at 2.00 Å.", "In the study in r²SCAN, the last hole at a charge of +4 is bound hardly more deeply, if at all, than one that traps itself in the perfect crystal, which gains 0.30 eV with its self-interaction avoided. So it may belong or pass to the host, and that charge may not be stable. In the study in r²SCAN, the last electron at a charge of −2 is bound hardly more deeply, if at all, than one that traps itself in the perfect crystal, which gains 1.38 eV with its self-interaction avoided. So it may belong or pass to the host, and that charge may not be stable. HSE06 often makes so wide a gap too narrow, by a few tenths of an eV or, in the widest, by over 2 eV, so levels may lie further from one edge or both than is given, and one just inside the true gap may be missed."]}, "run_times": {"this_property": ["Our DFT code, r²SCAN single point (14 atoms, 75 k-points): 8 s on 4 vCPUs (AMD EPYC).", "Our DFT code, HSE06 single point with band energies (14 atoms, 36 k-points, bands at 5 k-points): 26 s on 16 vCPUs (AMD EPYC).", "Our DFT code, r²SCAN single point with band energies (14 atoms, 144 k-points, bands at 4 k-points): 12 s on 4 vCPUs (AMD EPYC).", "Our DFT code, r²SCAN DFPT Γ-point phonons, permittivity and Born charges with their ground state (14 atoms, 75 k-points, 75-point k-mesh for the density and further k-points of its own for the field's response): 12 s on 16 vCPUs (AMD EPYC).", "pydefect, finite-size charge corrections, 58 runs: 1 to 4 s each on 4 vCPUs, summing to 2.1 min.", "Its runs, timed or not, include those on the perfect crystal, and the semilocal search for the defect's structures."]}}